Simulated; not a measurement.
{"formula": "Mg3BiN", "space_group": "Pm-3m", "property": "point defect", "of": {"defect": "interstitial N"}, "method": {"name": "DD-RSH-CAM supercell at one k-point, with the atoms held where r²SCAN left them after a search in PBEsol, and corrected for its size", "program": "VASP 6.6.1, with our DFT code for the band gap and the permittivities, our DFT code for the step to the valence-band top, and pydefect 0.10.1 for the correction", "known_error": "This sort of defect wasn't checked systematically, but donors' levels deeper than 0.1 eV were 0.4 eV from measured ones on average, and anion vacancies' 0.2 eV. Any check of this hybrid's levels against measurement, here or in the notes, used r²SCAN's step from the supercell's highest filled level to the valence-band top. None was repeated with the hybrid's own step, which is used here. That step is calculated in our DFT code, and is taken to be the same in VASP."}, "notes": ["Each charge's spin was chosen at a k-point that splits degenerate levels, and in PBEsol unless another came close there, so a higher one may be the true one. Only its likeliest places were calculated, so a lower one may have been missed. Only the nearest neighbours are listed, so longer bonds may be left out.", "The remaining notes are on the crystal's structure and ground state.", "Without spin–orbit coupling, the gap in r²SCAN of a compound of Pb, Bi or Po can be far wider than the real one, as it is in PbTe and Bi₂Te₃.", "With spin–orbit coupling a gap in r²SCAN is usually too narrow, so it needn't be nearer the real one than the gap without."], "caution": "Some of these results are doubtful; see the notes after them.", "values": {"host_band_gap_eV": 1.12, "stable_charges": [1, 0, -1], "transition_levels": [{"charges": "+1/0", "above_valence_band_eV": null, "below_conduction_band_eV": null}, {"charges": "0/-1", "above_valence_band_eV": null, "below_conduction_band_eV": null}]}, "structure": {"cell": {"a": 4.396}, "sites": [["Mg", "3c", 0, 0.5, 0.5], ["Bi", "1a", 0, 0, 0], ["N", "1b", 0.5, 0.5, 0.5]], "relaxed_in": "r²SCAN", "starting_structure": "a calculated one from the Open Quantum Materials Database"}, "ground_state": {"method": "r²SCAN", "program": "our DFT code", "energy_above_hull_meV_per_atom": 0, "magnetic_order": "none"}, "notes_on_the_results": {"notes": ["Charges from +3 to −3 were calculated, in a supercell of 50 atoms whose images lie 9.8 Å apart. There, at one mean-value k-point, away from Γ, VASP relaxed 22 defect structures with PBEsol, and then, with r²SCAN, the best at each charge that the defect held. A relaxation stops, often at its first step in the second functional, once it is predicted to gain under 4 meV more in the first or 8 meV in the second, and that gain is counted. One that runs out of steps may have up to 50 meV left. The size correction (after Kumagai and Oba) uses a static permittivity of 27.", "VASP then ran DD-RSH-CAM on four of the defect's structures and on the perfect cell, with the atoms held. Those are the states that were stable in r²SCAN or might become so, and the hybrid hasn't tested any other charge. The valence-band top is the perfect cell's highest level, moved by DD-RSH-CAM's own step from its k-point to the true top, and the gap of 1.1 eV is DD-RSH-CAM's by our DFT code. These values leave out spin–orbit coupling, which narrows the ground state's gap by 0.41 eV. The step from the perfect cell's highest filled level to the valence-band top is 0.46 eV, by two DD-RSH-CAM runs in our DFT code on r²SCAN's structures: the perfect supercell at its one k-point, and the crystal's own cell on a k-mesh. Having only one k-point shifts that level, usually downwards through the exact exchange, and counting the step from it cancels that error. DD-RSH-CAM's share of exact exchange falls from 100% at short range to 8% at long range, which is the inverse of the crystal's electronic permittivity, and is half way between at 0.4 Å.", "A carrier is widely spread in the hybrid. In so small a cell its exchange with itself and the size correction then make its level too deep, so that isn't settled. In our tests such acceptors came out 0.15 to 0.35 eV deeper than measured.", "As the Fermi level rises through the gap, the defect's charge goes from +1 to 0, then −1. (+1/0) isn't settled, and came out 0.14 eV above the valence-band top and 0.98 eV below the conduction-band bottom. (0/−1) isn't settled, and came out 0.32 eV above the valence-band top and 0.80 eV below the conduction-band bottom.", "Counting from the valence-band top, the study from r²SCAN's energies, in HSE06's gap of 1.3 eV, has (0/−1) at 0.48 eV. That puts (0/−1) 0.79 eV below HSE06's conduction-band bottom.", "At a charge of −1, it has 4 Mg at 2.07 Å and 2 Bi at 2.43 to 2.46 Å. At a charge of 0, with one unpaired electron and 64% of the atoms' spin on four Bi, it has 4 Mg at 2.08 Å and 2 Bi at 2.42 Å. At a charge of +1, it has 1 N at 1.37 Å.", "At a charge of +2, DD-RSH-CAM leaves a force of 2.2 eV/Å, net of any in the perfect cell, on an atom of a localised state that misses being stable by 0.40 eV, so that state might gain up to some tenths of an eV by relaxing. At a charge of 0 a carrier has a wide orbital, which in so small a cell gains up to 0.17 eV too much by exchange with itself, so it may be bound that much less."]}, "run_times": {"this_property": ["Our DFT code, r²SCAN DFPT permittivity and Born charges with their ground state (5 atoms, 256 k-points, 864-point k-mesh for the density and further k-points of its own for the field's response): 76 s on 4 vCPUs (AMD EPYC).", "Our DFT code, RPA@r²SCAN dielectric matrix at one q-point with its ground state (5 atoms, 4 k-points, 762 empty bands, 150 eV screening cutoff): 12 s on 4 vCPUs (Intel Xeon).", "Our DFT code, DD-RSH-CAM single point (5 atoms, 256 k-points): 9 s on 16 vCPUs (AMD EPYC).", "Our DFT code, DD-RSH-CAM's screened stand-in single point with band energies (5 atoms, 256 k-points, bands at 3 k-points): 27 s on 16 vCPUs (Intel Xeon).", "Our DFT code, r²SCAN single point (5 atoms, 108 k-points): 5 s on 4 vCPUs (AMD EPYC).", "Our DFT code, HSE06 single point with band energies (5 atoms, 256 k-points, bands at 3 k-points): 24 s on 16 vCPUs (Intel Xeon).", "Our DFT code, r²SCAN single point with band energies (5 atoms, 256 k-points, bands at 4 k-points): 8 s on 4 vCPUs (Intel Xeon).", "Our DFT code, r²SCAN DFPT Γ-point phonons, permittivity and Born charges with their ground state (5 atoms, 256 k-points, 2,048-point k-mesh for the density and further k-points of its own for the field's response): 2.0 min on 4 vCPUs (Intel Xeon).", "pydefect, finite-size charge corrections, 29 runs: 1 to 3 s each on 4 vCPUs, summing to 57 s.", "Our DFT code, DD-RSH-CAM single point of the perfect supercell for the step to the valence-band top (50 atoms, 1 k-point): 82 s on 16 vCPUs (Intel Xeon).", "Our DFT code, DD-RSH-CAM single point with band edges for the step to the valence-band top (5 atoms, 216 k-points): 30 s on 16 vCPUs (Intel Xeon).", "Its runs, timed or not, include those on the perfect crystal, and the semilocal search for the defect's structures."]}}